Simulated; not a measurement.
{"formula": "SrFeGe", "space_group": "P4/nmm", "property": "electric field gradients and quadrupole couplings", "method": {"name": "r²SCAN+rVV10", "program": "dft", "known_error": "In our tests on 74 crystals, none a known magnet or with a U, 83 quadrupole couplings lay typically 10% from the measured ones, but small ones can be far off, and in four salts with nearly degenerate d orbitals Fe's Mössbauer splittings were mostly 1.6 to 3 times too large."}, "notes": ["The gradients are for atoms at rest. Vzz is the tensor's principal value of largest size. A coupling is the size of eQVzz/h, for the isotope's tabulated quadrupole moment Q (Stone, IAEA, INDC(NDS)-0833, 2021).", "The gradients are those of the magnetic state, whose order, uneven filling of the orbitals or slight distortion can give a site a gradient or an asymmetry that the structure's symmetry forbids. Where it makes a site's atoms differ, the largest is given. An NQR line leaves out the hyperfine field of that order, which would split it.", "The remaining notes are on the crystal's structure and ground state.", "r²SCAN puts the magnetic metals Cr, Fe and Co too low in energy beside many of their compounds, so one that has been made can seem unstable, most of all where that element is among its competing phases.", "r²SCAN+rVV10 can give a metal moments that are too large, or that the real one lacks, and can choose the wrong order."], "caution": "Some of these results are doubtful; see the notes after them.", "structure": {"origin_choice": 2, "cell": {"a": 4.3, "c": 7.256}, "sites": [["Sr", "2c", 0.25, 0.25, 0.3251], ["Fe", "2a", 0.75, 0.25, 0], ["Ge", "2c", 0.25, 0.25, 0.8119]], "relaxed_in": "r²SCAN+rVV10", "starting_structure": "a guess, made by putting other elements into a known structure and scaling its cell"}, "values": {"sites": {"Sr": {"Vzz_1e21_V_per_m2": 1.84, "asymmetry": 0.02, "isotope": "87Sr", "quadrupole_coupling_size_MHz": 13.6, "highest_NQR_line_MHz": 2.26}, "Fe": {"Vzz_1e21_V_per_m2": -0.55, "asymmetry": 0.11}, "Ge": {"Vzz_1e21_V_per_m2": 1.95, "asymmetry": 0.01, "Vzz_axis": "along c", "isotope": "73Ge", "quadrupole_coupling_size_MHz": 9.22, "highest_NQR_line_MHz": 1.54}}}, "ground_state": {"method": "r²SCAN+rVV10", "program": "dft", "energy_above_hull_meV_per_atom": 168, "magnetic_order": "antiferromagnetic"}, "notes_on_the_results": {"notes": ["By Löwdin's projections, Ge's p orbital along the axis of Vzz holds 1.17 electrons, and the two across it 1.15 each on average. These counts move charge from anions to cations, so they compare only between sites with like neighbours, and to about 0.03 electron. In our tests an imbalance of under 0.2 electron followed the gradient poorly.", "At Sr and Fe, a coarser mesh of k-points may change the gradient by up to a quarter, or by 0.04 × 10²¹ V/m² where it is small.", "The remaining notes are on the crystal's structure and ground state.", "The crystal's relaxation moved far from the starting structure.", "The crystal's strongest bonds, judged by their lengths, formed layers before its relaxation, and now form a three-dimensional network.", "In its magnetic order, a distortion strains the crystal by up to 1.3%, which is averaged out in the structure that is given."]}, "run_times": {"this_property": ["r²SCAN+rVV10 single point with electric field gradients, 2 runs (12 atoms, spin-polarised): 21 s (864 k-points) and 22 s (320 k-points) on 16 vCPUs (AMD EPYC).", "r²SCAN+rVV10 single point (12 atoms, 320 k-points, spin-polarised): 33 s on 16 vCPUs (Intel Xeon).", "Together these used 20 vCPU-minutes."]}}